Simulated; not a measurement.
{"formula": "Sc3MgRh", "space_group": "C2/m", "property": "Bader charges", "method": {"name": "r²SCAN, with Bader's analysis of the density", "program": "our DFT code", "known_error": "In our tests on over 100 crystals, our DFT code's and VASP's mean charges of an element differed by 0.01 e in the median, and by about 0.3 e at most, in perchlorates, where our DFT code's match a calculation with all the electrons."}, "notes": ["Sites are numbered by element in the order of the structure's list, and are given only where an element's atoms differ by 0.05 e or more.", "A Bader charge is not an oxidation state: in a salt it's usually smaller, and in an alloy it also counts how the atoms share the space.", "Our own script averages the atoms' charges, and gives any maximum of the density on a bond between two like atoms of a non-metal or metalloid to those atoms.", "Electrons between the atoms, as in an electride, count as an atom's unless the density has a maximum there.", "The remaining notes are on the crystal's structure and ground state.", "r²SCAN can give a metal moments that are too large, or that the real one lacks, and can choose the wrong order."], "caution": "The crystal's structure or ground state is in some doubt; see the notes after the results.", "structure": {"cell": {"a": 17.554, "b": 3.337, "c": 7.35, "beta": 102.45}, "sites": [["Sc", "4i", 0.0015, 0, 0.2084], ["Sc", "4i", 0.183, 0, 0.879], ["Sc", "4i", 0.1925, 0, 0.313], ["Mg", "4i", 0.4023, 0, 0.4541], ["Rh", "4i", 0.4042, 0, 0.9434]], "relaxed_in": "r²SCAN", "starting_structure": "a calculated one from the Alexandria database"}, "values": {"mean_charges_e": {"Sc": 1.07, "Mg": -0.19, "Rh": -2.88}, "charges_of_unlike_sites_e": {"Sc1": 1.35, "Sc2": 1.0, "Sc3": 0.87}, "mean_basin_volumes_Å3": {"Sc": 15.8, "Mg": 22.5, "Rh": 34.1}, "electrons_outside_the_atoms_per_formula_unit": 0.13}, "ground_state": {"method": "r²SCAN", "program": "our DFT code", "energy_above_hull_meV_per_atom": 40, "magnetic_order": "ferromagnetic", "kind_of_order_is_decided_in_this_method": false}, "notes_on_the_results": {"notes": ["The density has maxima away from the nuclei, whose 0.13 electrons per formula unit belong to no atom.", "The remaining notes are on the crystal's structure and ground state.", "The magnetic order is undecided, since the lowest states are too close to rank with confidence."]}, "run_times": {"this_property": ["Our DFT code, r²SCAN single point with Bader charges (10 atoms, 480 k-points, spin-polarised): 50 s on 16 vCPUs (Intel Xeon)."]}}